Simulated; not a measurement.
{"formula": "MnCoNiZn", "space_group": "F-43m", "property": "orbital make-up of the electronic states", "method": {"name": "r²SCAN, with Löwdin's projections of the states", "program": "our DFT code", "known_error": "In our tests on 61 crystals, our DFT code and VASP agreed within 0.05 eV on a centre and 1 point on a share nine times in ten, but another choice of orbitals often changes a share by 10 to 60% of itself, and typically moves a centre by 0.1 eV, or by 0.3 for an early metal's d and 0.7 for a metal's p."}, "notes": ["Our DFT code projects the states on free atoms' orbitals, made orthogonal by Löwdin's method, and our own script averages over energy, so counts and shares are approximate.", "A shell's centre is the mean energy of the middle 80% of its filled states, over all its element's atoms, and its marks are the means around their 10% and 90% points. Its count includes its share of the bonds, so a formally empty shell has one too.", "In our tests against measurement (in arXiv:1505.05245 and arXiv:2007.11150), r²SCAN put the d states of Zn and Cd 1.6 to 3.2 eV too high.", "Energies are from the Fermi level, and states are counted down to −12 eV, or −17 for Zn 3d. A shell may have gaps between its marks, so its centre is a mean and needn't be a level. Weight in a distant band can pull a mark far out, and the centre too.", "Densities of states are of both spins, and are converged to about 5%, except beside narrow peaks and in dips. Those at the Fermi level are averaged over about 0.1 eV, so beside a steep edge they take in its tail.", "The rest of the states lies in shells that aren't named, such as most elements' outer s, or in no orbital, as between the atoms. Most metals' empty p shells aren't projected on, so their neighbours' counts and shares take in part of that weight.", "The remaining notes are on the crystal's structure and ground state.", "r²SCAN puts the magnetic metals Cr, Fe and Co too low in energy beside many of their compounds, so one that has been made can seem unstable, most of all where that element is among its competing phases.", "r²SCAN can give a metal moments that are too large, or that the real one lacks, and can choose the wrong order."], "structure": {"cell": {"a": 5.722}, "sites": [["Mn", "4a", 0, 0, 0], ["Co", "4c", 0.25, 0.25, 0.25], ["Ni", "4d", 0.75, 0.75, 0.75], ["Zn", "4b", 0.5, 0.5, 0.5]], "relaxed_in": "r²SCAN", "starting_structure": "a calculated one from the Open Quantum Materials Database"}, "values": {"filled_shells": {"Mn 3d": {"electrons_per_atom": 5.8, "centre_eV": -2.2, "lower_mark_eV": -4.1, "upper_mark_eV": -0.6}, "Co 3d": {"electrons_per_atom": 8.0, "centre_eV": -1.65, "lower_mark_eV": -3.6, "upper_mark_eV": -0.4}, "Ni 3d": {"electrons_per_atom": 8.9, "centre_eV": -1.86, "lower_mark_eV": -3.5, "upper_mark_eV": -0.8}, "Zn 3d": {"electrons_per_atom": 9.9, "centre_eV": -7.02, "lower_mark_eV": -7.2, "upper_mark_eV": -6.5}}, "states_at_the_fermi_level_per_eV_per_atom": 0.58, "mean_states_per_eV_per_atom_in_ranges_from_the_fermi_level": {"−1.5 to 0 eV": 1.79, "−0.3 to 0 eV": 0.95, "0 to 0.3 eV": 0.42, "0 to 1.5 eV": 0.33}, "shares_at_the_fermi_level_percent": {"Co 3d": 36, "Mn 3d": 24, "Ni 3d": 19, "Zn 3d": 1, "the rest": 21}, "states_at_the_fermi_level_per_eV_per_atom_of_its_element": {"Mn 3d": 0.54, "Co 3d": 0.83, "Ni 3d": 0.43, "Zn 3d": 0.027}}, "ground_state": {"method": "r²SCAN", "program": "our DFT code", "energy_above_hull_meV_per_atom": 70, "magnetic_order": "ferromagnetic"}, "notes_on_the_results": {"notes": ["Within 1.5 eV of the Fermi level the density of states, per eV and atom and averaged over about 0.1 eV, is highest (2.91) at −1.20 eV. It stays above half of that from −1.93 to −0.58 eV, which reaches beyond those 1.5 eV. Within 1.5 eV of the Fermi level it is lowest (0.16) at +0.95 eV."]}, "run_times": {"this_property": ["Our DFT code, r²SCAN single point with density of states (4 atoms, 11×11×11 k-mesh, 20×20×20 k-mesh for the density of states, spin-polarised): 46 s on 4 vCPUs (AMD EPYC)."]}}